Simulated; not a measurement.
{"formula": "Na3CuSnSe4", "space_group": "P2_1/c", "property": "spin–orbit splittings at the band edges", "method": {"name": "r²SCAN with spin–orbit coupling", "program": "dft", "known_error": "In our tests on 11 semiconductors with no atom heavier than tellurium, r²SCAN's split-off energies were typically 5% under the measured ones (in Carrier and Wei, arXiv:cond-mat/0403409), while its gaps are usually too narrow, and its spin splittings have had only one test against measurement (Sakano et al., arXiv:1205.3005)."}, "notes": ["The bands, and so the gap, were made self-consistent with spin–orbit coupling, with no atom moved.", "The crystal has an inversion, which with time reversal keeps every level twofold, so no band's spins are split.", "The remaining notes are on the crystal's structure and ground state.", "r²SCAN+rVV10 puts Cu's and Ag's filled d levels too high, so such a compound's gap is typically 0.6 to 1.1 eV too narrow, and can close."], "values": {"r²SCAN_gap_without_the_coupling_eV": 1.11, "r²SCAN_gap_with_the_coupling_eV": 1.09, "valence_top_at": "Γ", "conduction_bottom_at": "Γ", "valence_spin_splitting_meV": 0, "valence_spin_splitting_coefficient_α_eV_Å": 0, "conduction_spin_splitting_meV": 0, "conduction_spin_splitting_coefficient_α_eV_Å": 0}, "measured": ["Measured on Na3CuSnSe4 (phase not stated): band gap 2.07 eV (single crystal)."], "structure": {"cell": {"a": 6.845, "b": 10.13, "c": 14.478, "beta": 117.68}, "sites": [["Na", "4e", 0.1005, 0.1192, 0.125], ["Na", "4e", 0.2446, 0.606, 0.0158], ["Na", "4e", 0.3172, 0.1363, 0.8767], ["Cu", "4e", 0.1159, 0.6073, 0.2103], ["Sn", "4e", 0.3914, 0.6376, 0.8044], ["Se", "4e", 0.1159, 0.6795, 0.6146], ["Se", "4e", 0.2127, 0.1011, 0.6585], ["Se", "4e", 0.2742, 0.0744, 0.358], ["Se", "4e", 0.3577, 0.6596, 0.3995]], "relaxed_in": "r²SCAN+rVV10", "starting_structure": "a measured one from the Crystallography Open Database"}, "ground_state": {"method": "r²SCAN+rVV10", "program": "dft", "energy_above_hull_meV_per_atom": 21, "magnetic_order": "none"}, "notes_on_the_results": {"notes": ["Without the coupling, neither edge is a threefold level that lies clear of the other bands, so no split-off energy is given."]}, "run_times": {"this_property": ["r²SCAN single point (36 atoms, 12 k-points): 42 s on 4 vCPUs (Intel Xeon).", "r²SCAN single point (36 atoms, 54 k-points): 31 s on 16 vCPUs (Intel Xeon).", "r²SCAN single point with band energies, 2 runs (36 atoms, 12 k-points): 17 s (bands at 11 k-points) and 32 s (bands at 55 k-points) on 16 vCPUs.", "r²SCAN+SOC single point with band energies (36 atoms, 12 k-points, with a search for the band edges over many further k-points): 45 s on 16 vCPUs (AMD EPYC).", "Together these used 36 vCPU-minutes."]}}